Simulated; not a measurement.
{"title": "On SnF₄(001), one Sn atom takes 1 CO", "sort": "ligand addition", "process": "A model of a step in thermal atomic layer etching. Materials and reagents are varied systematically, so this pair needn't be a known or workable etch.", "surface": "SnF₄(001). The reacting atom is one of the top Sn atoms, chosen for its low coordination. It starts with 6 F as neighbours, of which 2 F are terminal.", "notation": "Each energy is that of its equation's right side less the left, so it's negative where energy is released. What isn't in square brackets is a gas.", "series": [{"series": "On fluorides and fluorinated surfaces, a metal atom takes 1 CO", "what_changes": "the surface", "here": "SnF₄(001)"}, {"series": "On SnF₄(001), one Sn atom takes 1 of a neutral base", "what_changes": "the ligand", "here": "CO"}, {"series": "On SnF₄(001), one Sn atom takes one CO after another", "what_changes": "their number", "here": 1}], "method": {"slab": "The slab was cut from the crystal, at r²SCAN+rVV10's lattice, as a stoichiometric and nonpolar one whose ending the learned potential PET-MAD chose. Both its sides were relaxed in r²SCAN+rVV10 before its lowest atoms were held. For this record DFT relaxed all but the 40 held atoms of the slab's 150 (Sn₃₀F₁₂₀), in a periodic cell of 12.84 by 12.84 Å at 90° (1.65 nm²) that is 30 Å high.", "dft": "Plane-wave PAW DFT in our DFT code, with a cutoff of 570 eV (around which the plane waves fade out), the Γ point alone, Gaussian smearing of 0.02 eV and a dipole correction. Each gas is one molecule in a box, at the same cutoff. Structures were converged on r²SCAN+rVV10's own forces, to 0.03 eV/Å unless a doubt says otherwise, by our optimiser, in which a learned potential only chooses the next point. Each energy is then a single point with a search for lower electronic states, magnetic ones included. The values in HSE06-D3(BJ), rev-vdW-DF2, RPBE and ωB97M-V are such single points on r²SCAN+rVV10's structures, and not those methods' own minima or saddles. RPBE has no dispersion term, so can put a state that dispersion binds, as it does a large adsorbed molecule, far too high.", "search": "Each changed surface was searched with the potential PET-MAD-S 1.6, learned from r²SCAN without spin, with D3(BJ) added, in 288 to 480 relaxations from random starts, short hot dynamics, ligands placed anew and hops of anions. Only forms in which every ligand is whole and bonded to the reacting atom, and no other metal atom has moved by over 1.6 Å, were counted. Those counts include a deeper search, from new starts and with more moves of anions, for the surface without its Sn atom and 4 F. The vacancy was also searched without the limit on moves, which gained 0.1 eV at most. Molecules' shapes and spins were searched with the learned potential OrbMol-v2. DFT relaxed the lowest one or few of each, and its own lowest is given. A lower form may exist.", "crystal": "The bulk crystal is SnF₄ in the space group I4/mmm, relaxed in r²SCAN+rVV10, with a 6×6×7 mesh of k-points."}, "known_errors": ["This sort of step hasn't been checked against measurements on surfaces.", "A search with twice the effort and another seed led DFT to a form of one of the changed surfaces over 0.1 eV lower in 11 of 46 repeated cases (by up to 1.33 eV). Those repeats were made without any deeper search. On halides, slabs with 1.5 to 2.1 times the atoms changed 12 cases' energies by 0.076 eV on average (2.1% of their mean size), and by at most 0.22. VASP, on the same structures and where it found the same total moments, changed 26 cases' energies by 0.035 eV on average (1.3% of their mean size), and by at most 0.18. A finer k-mesh changed 24 cases' energies by 0.007 eV on average (0.2% of their mean size), and by at most 0.08.", "With two or more ligands on the atom, one search alone can miss a far lower form. ", "Molecules and crystals passed our check of the changes between like cases, against measured or tabulated enthalpies, which include the vibrations that these energies lack. r²SCAN+rVV10's mean errors, with their shares of the enthalpies' mean size, were 0.17 eV (5%) for 19 sublimations of halides, 0.10 eV (9%) for 13 gaseous dimers and adducts, 0.31 eV (33%) for 9 gas reactions that each exchange two to four F for Cl (half of it from InF₃ alone) and 0.33 eV (35%) for 4 reactions that form gaseous acetylacetonates. In the first two groups its values mostly lie above the enthalpies. On r²SCAN+rVV10's structures the four shares were 4, 8, 50 and 52% in HSE06-D3(BJ); 11, 10, 39 and 46% in rev-vdW-DF2; 43, 42, 41 and 53% in RPBE; 4, 5, 35 and 24% in ωB97M-V.", "Energies are electronic ones, extrapolated to no smearing, with no zero-point, thermal or entropy terms and no spin–orbit coupling. They hold for this slab and coverage, and the slab's size wasn't varied for this case.", "These are differences between minima. No barrier was calculated, nor any decomposition of the ligands, and each gas is the one written molecule, though some would condense or form larger ones."], "values": [{"quantity": "energy to take up the last ligand", "definition": "[the starting surface] + CO → [the surface with 1 CO on its Sn atom]", "eV": {"r²SCAN+rVV10": 0.25, "HSE06-D3(BJ)": 0.44, "rev-vdW-DF2": 0.01, "RPBE": 0.13, "ωB97M-V": 0.34}, "agreement": "The 4 methods with dispersion agree on the sign, and span 0.43 eV, or 172% of r²SCAN+rVV10's value. RPBE, without dispersion, has the same sign as r²SCAN+rVV10."}, {"quantity": "energy for the atom to leave with its ligands", "definition": "[the surface with 1 CO on its Sn atom] → [the surface without its Sn atom and 4 F] + SnF₄(CO)", "eV": {"r²SCAN+rVV10": 3.96, "HSE06-D3(BJ)": 3.32, "rev-vdW-DF2": 3.02, "RPBE": 1.25, "ωB97M-V": 3.68}, "agreement": "The 4 methods with dispersion agree on the sign, and span 0.94 eV, or 24% of r²SCAN+rVV10's value. RPBE, without dispersion, has the same sign as r²SCAN+rVV10."}, {"quantity": "energy for the atom to leave as its plain halide", "definition": "[the starting surface] → [the surface without its Sn atom and 4 F] + SnF₄", "eV": {"r²SCAN+rVV10": 4.56, "HSE06-D3(BJ)": 4.04, "rev-vdW-DF2": 3.28, "RPBE": 1.47, "ωB97M-V": 4.3}, "agreement": "The 4 methods with dispersion agree on the sign, and span 1.28 eV, or 28% of r²SCAN+rVV10's value. RPBE, without dispersion, has the same sign as r²SCAN+rVV10."}, {"quantity": "energy of the whole removal from this site", "definition": "[the starting surface] + CO → [the surface without its Sn atom and 4 F] + SnF₄(CO)", "eV": {"r²SCAN+rVV10": 4.21, "HSE06-D3(BJ)": 3.76, "rev-vdW-DF2": 3.02, "RPBE": 1.38, "ωB97M-V": 4.03}, "agreement": "The 4 methods with dispersion agree on the sign, and span 1.19 eV, or 28% of r²SCAN+rVV10's value. RPBE, without dispersion, has the same sign as r²SCAN+rVV10."}, {"quantity": "energy of the whole removal from the bulk crystal", "definition": "[one Sn atom's share of the bulk crystal] + CO → SnF₄(CO)", "eV": {"r²SCAN+rVV10": 1.78, "HSE06-D3(BJ)": 1.46, "rev-vdW-DF2": 1.21, "RPBE": 0.21, "ωB97M-V": 1.69}, "agreement": "The 4 methods with dispersion agree on the sign, and span 0.57 eV, or 32% of r²SCAN+rVV10's value. RPBE, without dispersion, has the same sign as r²SCAN+rVV10."}], "notes": ["In the search for the surface with 1 CO on its Sn atom, the learned potential met a form 0.80 eV below its own lowest, in which a ligand was no longer bonded to the reacting atom, and which DFT didn't calculate. That form was passed over, so the state may be metastable.", "In r²SCAN+rVV10 the last CO's uptake costs energy. Only forms that hold it on this Sn atom were counted, so that state may be a forced one, whose energy includes the cost of opening the site, or a lower form was missed."], "states": {"about": "All of these are r²SCAN+rVV10's, unless a key names another method. An atom's number is its place in the cell, and a bonded neighbour is any atom within about 1.3 times the sum of the covalent radii. A slab's gap and edges are those of the whole thin slab at its k-points, surface states and underside included, so they aren't the material's own. Where a molecule has no bound empty level, its LUMO is a state of its box. The dipole is the whole cell's, and is positive where its positive end is on top. Numbers differ from state to state. Positions are those of the reacting atom, its ligands and their bonded neighbours, or of the atoms around a vacancy, with the vacuum along +z.", "each": [{"state": "the starting surface", "formula": "Sn₃₀F₁₂₀", "bonded_neighbours_Å": {"Sn13": "F79 1.87, F80 1.89, F78 2.03, F83 2.03, F117 2.03, F92 2.03"}, "bonds_that_tie_it_to_the_surface_Å": {"Sn13": [2.03, 2.03, 2.03, 2.03]}, "bader_charges_e": {"Sn13": 2.87}, "gap_eV": {"r²SCAN+rVV10": 4.47, "HSE06-D3(BJ)": 5.94}, "band_edges_from_the_vacuum_eV": {"r²SCAN+rVV10": {"highest_filled": -11.32, "lowest_empty": -6.85}, "HSE06-D3(BJ)": {"highest_filled": -12.55, "lowest_empty": -6.61}}, "dipole_e_Å": 0.0, "positions_Å": "Sn13 6.42 0.00 15.54; F78 7.06 1.93 15.56; F79 6.42 0.00 17.41; F80 6.42 0.00 13.65; F83 8.35 -0.64 15.56; F92 5.78 -1.93 15.56; F117 4.49 0.64 15.56"}, {"state": "the surface with 1 CO on its Sn atom", "formula": "Sn₃₀COF₁₂₀", "bonded_neighbours_Å": {"Sn13": "F79 1.88, F92 1.95, F83 2.00, F78 2.01, F117 2.01, C151 2.39"}, "bonds_that_tie_it_to_the_surface_Å": {"Sn13": [1.95, 2.0, 2.01, 2.01]}, "ligands'_bonds_to_metal_atoms_Å": ["CO: C151–Sn13 2.39"], "rise_from_its_starting_place_Å": -0.27, "bader_charges_e": {"Sn13": 2.82, "C151": 1.22, "sum over the ligands": 0.14}, "gap_eV": {"r²SCAN+rVV10": 4.31, "HSE06-D3(BJ)": 5.79}, "band_edges_from_the_vacuum_eV": {"r²SCAN+rVV10": {"highest_filled": -10.64, "lowest_empty": -6.33}, "HSE06-D3(BJ)": {"highest_filled": -11.88, "lowest_empty": -6.09}}, "dipole_e_Å": 0.5, "positions_Å": "Sn13 6.51 -0.09 15.27; F78 7.06 1.82 15.58; F79 6.47 -0.01 13.40; F83 8.42 -0.56 15.61; F92 6.09 -1.94 15.72; F117 4.63 0.56 15.58; C151 6.49 0.03 17.66; O152 6.47 0.06 18.77"}, {"state": "CO", "formula": "CO", "bader_charges_e": {"C1": 1.21}}, {"state": "the surface without its Sn atom and 4 F", "formula": "Sn₂₉F₁₁₆", "other_starts_relaxed_by_dft_lie_higher_by_eV": [0.0, 0.07, 0.16], "bonded_neighbours_Å": {"F82": "Sn4 1.90", "F78": "Sn21 1.90", "F77": "Sn10 1.86", "F79": "Sn20 1.90", "Sn21": "F113 1.88, F78 1.90, F114 1.92, F123 2.08, F112 2.10, F143 2.13", "Sn15": "F92 1.86, F93 1.88, F102 2.00, F124 2.01, F91 2.04", "Sn10": "F77 1.86, F70 1.88, F67 2.00, F68 2.01, F69 2.04", "Sn20": "F105 1.89, F79 1.90, F111 2.02, F75 2.03, F99 2.04, F110 2.04"}, "gap_eV": {"r²SCAN+rVV10": 3.42, "HSE06-D3(BJ)": 4.88}, "dipole_e_Å": 0.05, "positions_Å": "Sn10 7.72 16.62 15.20; Sn15 5.11 9.08 15.18; Sn20 5.14 15.41 11.73; Sn21 2.71 14.12 15.61; F77 7.22 15.30 16.40; F78 4.50 13.52 15.63; F79 5.30 15.49 13.62; F82 8.34 12.18 15.63"}, {"state": "SnF₄(CO)", "formula": "SnCOF₄", "bonded_neighbours_Å": {"Sn1": "F5 1.89, F2 1.89, F3 1.89, F4 1.89, C6 2.57"}, "bader_charges_e": {"Sn1": 2.71, "F2": -0.7, "F3": -0.7, "F4": -0.7, "F5": -0.7, "C6": 1.22}, "homo_lumo_gap_eV": {"r²SCAN+rVV10": 6.48, "HSE06-D3(BJ)": 7.97}, "positions_Å": "Sn1 8.33 8.63 7.85; F2 9.13 7.20 6.91; F3 6.54 8.34 8.42; F4 9.44 9.49 9.12; F5 8.13 9.95 6.52; C6 8.60 6.84 9.67; O7 8.72 6.06 10.47"}, {"state": "SnF₄", "formula": "SnF₄", "bonded_neighbours_Å": {"Sn1": "F5 1.88, F4 1.88, F2 1.88, F3 1.88"}, "bader_charges_e": {"Sn1": 2.72, "F5": -0.68}}]}, "run_times": ["r²SCAN+rVV10 relaxation in our DFT code, with the learned potential PET-MAD choosing the steps, 11 runs (145 to 152 atoms): 55 to 123 s each on 16 vCPUs (AMD EPYC, Intel Xeon).", "r²SCAN+rVV10 single point in our DFT code, with a search for lower electronic states, 11 runs (145 to 152 atoms): 74 to 373 s each on 16 vCPUs (AMD EPYC, AMD EPYC 9755, Intel Xeon).", "search for low forms with the learned potential PET-MAD and D3(BJ), 5 runs (145 to 152 atoms): 1,946 to 8,498 s each on 16 vCPUs (AMD EPYC, Intel Xeon).", "search for low forms with the learned potential PET-MAD and D3(BJ) (150 atoms): 3,029 s on 32 vCPUs (AMD EPYC).", "rev-vdW-DF2 single point in our DFT code, with a search for lower electronic states, 4 runs (145 to 152 atoms): 54 to 93 s each on 16 vCPUs (AMD EPYC).", "RPBE single point in our DFT code, with a search for lower electronic states, 4 runs (145 to 152 atoms): 41 to 221 s each on 16 vCPUs (AMD EPYC, Intel Xeon).", "HSE06-D3(BJ) single point in our DFT code, with a search for lower electronic states, 2 runs (145 to 150 atoms): 19 to 20 s each on one H200.", "ωB97M-V single point in our DFT code, with a search for lower electronic states, 2 runs (145 to 150 atoms): 34 to 40 s each on one H200.", "HSE06-D3(BJ) single point in our DFT code, with a search for lower electronic states, 2 runs (145 to 152 atoms): 587 to 889 s each on 16 vCPUs (Intel Xeon, Intel Xeon 6975P-C).", "ωB97M-V single point in our DFT code, with a search for lower electronic states, 2 runs (145 to 152 atoms): 1,337 to 4,577 s each on 16 vCPUs (AMD EPYC, Intel Xeon).", "search for a molecule's low forms with the learned potential OrbMol-v2, 3 runs (3 to 7 atoms): 7 to 18 s each on 8 vCPUs (AMD EPYC).", "r²SCAN+rVV10 relaxation of a molecule in our DFT code, with the learned potential OrbMol-v2 choosing the steps, 3 runs (2 to 7 atoms): 11 to 35 s each on 16 vCPUs (AMD EPYC).", "r²SCAN+rVV10 single point of a molecule in our DFT code, with a search for lower electronic states, 3 runs (2 to 7 atoms): 35 to 140 s each on 8 vCPUs (AMD EPYC, Intel Xeon).", "rev-vdW-DF2 single point of a molecule in our DFT code, with a search for lower electronic states, 3 runs (2 to 7 atoms): 18 to 44 s each on 8 vCPUs (AMD EPYC, AMD EPYC 9755).", "RPBE single point of a molecule in our DFT code, with a search for lower electronic states, 3 runs (2 to 7 atoms): 10 to 19 s each on 8 vCPUs (AMD EPYC, AMD EPYC 9755).", "HSE06-D3(BJ) single point of a molecule in our DFT code, with a search for lower electronic states (2 atoms): 18 s on 8 vCPUs (AMD EPYC).", "ωB97M-V single point of a molecule in our DFT code, with a search for lower electronic states (2 atoms): 92 s on 8 vCPUs (AMD EPYC).", "HSE06-D3(BJ) single point of a molecule in our DFT code, with a search for lower electronic states (7 atoms): 10 s on one H100.", "ωB97M-V single point of a molecule in our DFT code, with a search for lower electronic states (7 atoms): 17 s on one H100.", "HSE06-D3(BJ) single point of a molecule in our DFT code, with a search for lower electronic states (5 atoms): 10 s on one H200.", "ωB97M-V single point of a molecule in our DFT code, with a search for lower electronic states (5 atoms): 13 s on one H200.", "r²SCAN+rVV10 single point of the bulk crystal in our DFT code, with a search for lower electronic states (5 atoms): 7 s on 16 vCPUs (AMD EPYC).", "rev-vdW-DF2 single point of the bulk crystal in our DFT code, with a search for lower electronic states (5 atoms): 5 s on 16 vCPUs (AMD EPYC).", "RPBE single point of the bulk crystal in our DFT code, with a search for lower electronic states (5 atoms): 6 s on 16 vCPUs (AMD EPYC).", "HSE06-D3(BJ) single point of the bulk crystal in our DFT code, with a search for lower electronic states (5 atoms): 16 s on one H200.", "ωB97M-V single point of the bulk crystal in our DFT code, with a search for lower electronic states (5 atoms): 18 s on one H100."]}